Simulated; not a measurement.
{"formula": "CoGe", "space_group": "P2_13", "property": "surface energy and work function", "of": {"face": "(1 1 1)", "terminations": ["3 Co, with 3 Ge at 0.78 Å beneath it as cut", "Ge, with Co at 0.29 Å beneath it as cut"]}, "method": {"name": "r²SCAN on a slab", "program": "dft"}, "notes": ["Those differ slightly, which adds to the error of any difference between the runs, and can by itself fail a check.", "The slab's two sides differ, so its energy and stress are their means, and any pair of numbers is in the order of the terminations.", "The slab is bare and stoichiometric. A learned potential (PET-OMat) chose its cut and starting positions, from which r²SCAN relaxed it, with its middle held.", "The remaining notes are on the crystal's structure and ground state.", "A real form can lie above another if it is made at high pressure or temperature. DFT can also misrank two forms, as r²SCAN puts rutile above anatase, and hcp Co above bcc.", "r²SCAN puts the magnetic metals Cr, Fe and Co too low in energy beside many of their compounds, so one that has been made can seem unstable, most of all where that element is among its competing phases."], "caution": "Some of these results are doubtful; see the notes after them.", "values": {"mean_surface_energy_J_per_m2": null, "work_function_eV": null}, "structure": {"cell": {"a": 4.587}, "sites": [["Co", "4a", 0.1138, 0.1138, 0.1138], ["Ge", "4a", 0.4103, 0.4103, 0.4103]], "relaxed_in": "r²SCAN", "starting_structure": "a calculated one from the Materials Project", "slab": {"atoms": 32, "thickness_A": 10.6, "surface_cell": {"a": 6.47, "b": 6.5, "gamma": 60.2}}}, "ground_state": {"method": "r²SCAN", "program": "dft", "energy_above_hull_meV_per_atom": 84, "magnetic_order": "antiferromagnetic", "kind_of_order_is_decided_in_this_method": false}, "notes_on_the_results": {"notes": ["The slab, or the cell that it's set against, may not have kept the crystal's state of spins and orbitals. So its figures are unreliable, and none is given as a value.", "The cut breaks 35.6 Co–Ge (2.36 to 2.59 Å), 16.4 Co–Co (2.78 to 2.83 Å) and 8.2 Ge–Ge (2.83 to 2.84 Å) bonds per nm², for the two new faces together.", "The remaining notes are on the crystal's structure and ground state.", "The crystal lies 84 meV per atom above another structure of this formula, one built by analogy with a form of NiGe, in space group Pnma.", "The magnetic order is undecided, since the lowest states are too close to rank with confidence. DFT often gives a metal weak moments that the real one lacks, so this one's may not be real.", "In its magnetic order, a distortion strains the crystal by up to 0.5% and shifts atoms by up to 0.02 Å, which is averaged out in the structure that is given."], "on_the_method": {"known_error": "None applies, since it gives no value."}}, "run_times": {"this_property": ["The learned potential PET-OMat, first guess at the structure, which DFT may not use (16 atoms): 8 s on 4 vCPUs (AMD EPYC).", "The learned potential PET-OMat, screening and relaxations of candidate slabs, 3 runs (at most 96 atoms): from 2.0 min (1 face) to 3.0 min (6 faces) on 16 vCPUs (AMD EPYC), summing to 7.8 min.", "r²SCAN relaxation in a fixed cell, with its SCF unconverged, 7 runs (spin-polarised, cell with vacuum): from 23 min (32 atoms, 36 k-points) to 2.7 h (64 atoms, 24 k-points) on 16 vCPUs, summing to 9.7 h.", "r²SCAN relaxation in a fixed cell, out of memory, 2 runs (64 atoms, 24 k-points, spin-polarised, cell with vacuum): 6 s each on 32 vCPUs (AMD EPYC).", "r²SCAN relaxation in a fixed cell, 3 runs (36 k-points, spin-polarised, cell with vacuum, 5 steps): from 59 min (32 atoms) to 4.3 h (48 atoms) on 32 vCPUs, summing to 7.7 h.", "r²SCAN single point, 4 runs (spin-polarised): from 3.5 min (16 atoms, 1,053 k-points) to 5.9 min (48 atoms, 81 k-points, cell with vacuum) on 16 vCPUs (AMD EPYC), summing to 19 min.", "r²SCAN single point (32 atoms, 81 k-points, spin-polarised, cell with vacuum): 16 min on 16 vCPUs (AMD EPYC).", "Together these used 413 vCPU-hours.", "These runs were for 5 cuts of its faces together."]}}